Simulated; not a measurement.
{"formula": "Tl2TeOF4", "space_group": "Cmcm", "property": "spin–orbit splittings at the band edges", "method": {"name": "r²SCAN with spin–orbit coupling", "program": "dft", "known_error": "In our tests on 11 semiconductors with no atom heavier than tellurium, r²SCAN's split-off energies were typically 5% under the measured ones (in Carrier and Wei, arXiv:cond-mat/0403409), while its gaps are usually too narrow, and its spin splittings have had only one test against measurement (Sakano et al., arXiv:1205.3005)."}, "notes": ["The bands, and so the gap, were made self-consistent with spin–orbit coupling, with no atom moved.", "The crystal has an inversion, which with time reversal keeps every level twofold, so no band's spins are split.", "Coordinates of k are in the reciprocal axes of the conventional cell.", "The remaining notes are on the crystal's structure and ground state.", "The gap of a halide in r²SCAN+rVV10 is typically 25 to 35% too narrow, by our tests.", "With spin–orbit coupling a gap in r²SCAN+rVV10 is usually too narrow, so it needn't be nearer the real one than the gap without."], "values": {"r²SCAN_gap_without_the_coupling_eV": 3.99, "r²SCAN_gap_with_the_coupling_eV": 3.76, "valence_top_at": "near k = (0, 0.42, 0)", "conduction_bottom_at": "zone-boundary point k = (0, 1, 0)", "valence_spin_splitting_meV": 0, "valence_spin_splitting_coefficient_α_eV_Å": 0, "conduction_spin_splitting_meV": 0, "conduction_spin_splitting_coefficient_α_eV_Å": 0}, "structure": {"cell": {"a": 6.732, "b": 13.247, "c": 6.534}, "sites": [["Tl", "4c", 0, 0.0685, 0.25], ["Tl", "4c", 0, 0.7513, 0.25], ["Te", "4c", 0, 0.3934, 0.25], ["O", "4c", 0, 0.2567, 0.25], ["F", "16h", 0.2158, 0.3858, 0.025]], "relaxed_in": "r²SCAN+rVV10", "starting_structure": "a calculated one, made by putting other elements into a structure from the Materials Project or the Crystallography Open Database and relaxing it with the learned potential PET-OMat"}, "ground_state": {"method": "r²SCAN+rVV10", "program": "dft", "energy_above_hull_meV_per_atom": 12, "magnetic_order": "none"}, "notes_on_the_results": {"notes": ["Without the coupling, neither edge is a threefold level that lies clear of the other bands, so no split-off energy is given."]}, "run_times": {"this_property": ["r²SCAN single point, 2 runs (16 atoms): 9 s (36 k-points) and 23 s (128 k-points) on 4 vCPUs (Intel Xeon).", "r²SCAN single point with band energies (16 atoms, 36 k-points, bands at 63 k-points): 10 s on 16 vCPUs (Intel Xeon).", "r²SCAN single point with band energies (16 atoms, 36 k-points, bands at 11 k-points): 14 s on 4 vCPUs (Intel Xeon).", "r²SCAN+SOC single point with band energies (16 atoms, 36 k-points, with a search for the band edges over many further k-points): 11 s on 16 vCPUs (AMD EPYC).", "Together these used 8.7 vCPU-minutes."]}}